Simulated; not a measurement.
{"formula": "Zn2SnO4", "space_group": "Imma", "property": "point defect", "of": {"defect": "Sb on Sn's site"}, "method": {"name": "r²SCAN supercell at one k-point, searched from several starting structures in PBEsol, relaxed in VASP, given its energies by single points in our DFT code, corrected for its size, and set against HSE06's band edges", "program": "VASP 6.6.1 for the supercells' structures, with our DFT code for their energies, our DFT code for the band edges and the permittivity, and pydefect 0.10.1 for the correction", "known_error": "Twenty donors' levels were 0.15 eV from measured ones on average, but the seven deeper than 0.1 eV were 0.4 off and the worst 1.4; formation energies were 0.5 eV off for Schottky and Frenkel pairs, nearly all in halides, and a like calculation of neutral oxygen vacancies was 0.8 eV off. All those tests but the oxygen vacancies' had VASP's energies for the supercells, and not our DFT code's. The cells weren't relaxed again in our DFT code, which would usually change the energies only slightly."}, "notes": ["Charges from +1 to −1 were calculated, in a supercell of 84 atoms whose images lie 10.5 Å apart. There, at one mean-value k-point, away from Γ, VASP relaxed nine defect structures with PBEsol, and then, with r²SCAN, the best at each charge that the defect held. A relaxation stops, often at its first step in the second functional, once it is predicted to gain under 4 meV more in the first or 8 meV in the second, and that gain is counted. One that runs out of steps may have up to 50 meV left. The size correction (after Kumagai and Oba) uses a static permittivity of 10.7 to 11.2 by axis.", "The remaining notes are on the crystal's structure and ground state.", "The gap of an oxide of Zn, Cd, In or tetravalent Sn in r²SCAN is often half the real one."], "caution": "Some of these results are doubtful; see the notes after them.", "structure": {"cell": {"a": 5.996, "b": 6.236, "c": 8.672}, "sites": [["Zn", "4c", 0.25, 0.25, 0.25], ["Zn", "4e", 0, 0.25, 0.641], ["Sn", "4a", 0, 0, 0], ["O", "8h", 0, 0.0168, 0.2348], ["O", "8i", 0.2332, 0.25, 0.0008]], "relaxed_in": "r²SCAN", "starting_structure": "a calculated one from the Materials Project"}, "values": {"host_band_gap_eV": 2.82, "stable_charges": [1, 0], "transition_levels": [{"charges": "+1/0", "above_valence_band_eV": 2.79, "below_conduction_band_eV": 0.03, "kind": "shallow donor"}], "formation_energy_with_fermi_level_at_valence_band_top_eV": {"+1": -2.27, "0": 0.52}, "formation_energy_with_fermi_level_in_mid_gap_eV": -0.86, "growth_for_these_energies": {"favours_the_defect": "most", "chemical_potentials_from_elements_at_0_K_eV": {"Sb": -0.35, "Sn": -1.36}, "in_equilibrium_with": ["the phases into which the crystal would decompose, in its place", "solid Zn₇Sb₂O₁₂", "solid ZnSb₂O₄ from the Materials Project"]}}, "ground_state": {"method": "r²SCAN", "program": "our DFT code", "energy_above_hull_meV_per_atom": 19, "magnetic_order": "none"}, "notes_on_the_results": {"notes": ["Aligned by the mean electrostatic potential, HSE06's valence-band top lies 0.95 eV below r²SCAN's, and its conduction-band bottom 0.29 eV above r²SCAN's, whose gap is 1.58 eV with the supercell's settings. These values leave out spin–orbit coupling, which hardly changes the ground state's gap. Unless it is said below, a deep level stays put while those edges move, so its depth changes by that edge's shift.", "The formation energies and levels are from single points in our DFT code with r²SCAN, at the same k-point, on the structures that VASP relaxed: the perfect cell's and the defect's at charges of +1 and −1. The elements' energies are our DFT code's too, as the chemical potentials are. The structures, the spins, the orbitals that decide which states count and the band masses are VASP's. So are r²SCAN's own gap and band edges above.", "The level (+1/0) is shallow: no deeper state of its electron was found by a search that began in PBEsol, and a hydrogen-like model with a calculated band mass of 0.25 free-electron masses binds it by roughly 0.029 eV.", "At a charge of +1, it has 6 O at 1.97 to 2.02 Å, where Sn had 6 O at 2.04 to 2.09 Å.", "These energies put the crystal 19 meV per atom above its competing phases of other formulas, which is within the functional's error, so it is taken as level with them, which narrows the chemical potentials' range or fixes them.", "At a charge of −1 the extra electrons spread widely from each of the search's usual starting structures that settled in PBEsol, whose conduction band lies too low. So four distorted starting structures were relaxed again at a k-point where that band lies 0.92 eV higher. The lowest structure that kept those electrons localised was relaxed in r²SCAN at the usual k-point, and kept them there too.", "With the Fermi level at the valence-band top, the formation energy is 4.58 eV at a charge of −1. By these runs that charge is never stable, and in a larger cell the defect may not keep it.", "O₂ is taken as no richer than at 1000 K and 1 bar, and all else is at 0 K. With the Fermi level less than 2.27 eV above the valence-band top its energy is below zero, so it would form until it had pushed the Fermi level back.", "Only the nearest neighbours are listed, so longer bonds may be left out. HSE06 often makes so wide a gap too narrow, by a few tenths of an eV or, in the widest, by over 2 eV, so levels may lie further from one edge or both than is given, and one just inside the true gap may be missed. The edges' error also passes into the formation energies of charged states, and of those with a shallow or localised carrier.", "The remaining notes are on the crystal's structure and ground state.", "Learned potentials relaxed some other structures of this formula and put them higher, and DFT didn't calculate them, so one may still be lower."]}, "run_times": {"this_property": ["Our DFT code, r²SCAN single point, 4 runs: from 7 s (14 atoms, 4×4×4 k-mesh) to 30 s (84 atoms, 1 k-point, charged cell) on 4 vCPUs, summing to 88 s.", "Our DFT code, HSE06 single point (14 atoms, 4×4×4 k-mesh): 36 s on 16 vCPUs (AMD EPYC).", "Our DFT code, r²SCAN single point with band energies (14 atoms, 5×5×5 k-mesh, bands at 4 k-points): 9 s on 4 vCPUs (AMD EPYC).", "Our DFT code, r²SCAN DFPT Γ-point phonons, permittivity and Born charges with their ground state (14 atoms, 5×5×5 k-mesh, further k-points of its own for the field's response): 59 s on 16 vCPUs (AMD EPYC).", "pydefect, finite-size charge corrections, 13 runs: 2 to 3 s each on 4 vCPUs (AMD EPYC), summing to 32 s.", "Its runs, timed or not, include those on the perfect crystal, and any on an element, but not those behind its hull of competing phases."]}}